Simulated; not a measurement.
{"formula": "PrCd3P3", "space_group": "P6_3/mmc", "property": "Bader charges", "method": {"name": "r²SCAN, with Bader's analysis of the density", "program": "our DFT code", "known_error": "In our tests on ten compounds of lanthanides with 4f in the core, our DFT code's charge on the lanthanide was 0.03 to 0.08 e higher than VASP's, and no other element's differed by more."}, "notes": ["Sites are numbered by element in the order of the structure's list, and are given only where an element's atoms differ by 0.05 e or more.", "A Bader charge is not an oxidation state: in a salt it's usually smaller, and in an alloy it also counts how the atoms share the space.", "Our own script averages the atoms' charges, and gives any maximum of the density on a bond between two like atoms of a non-metal or metalloid to those atoms.", "The remaining notes are on the crystal's structure and ground state.", "Pr is calculated as trivalent, with its 4f electrons held in the core, so their moment and levels are left out. Its PAW file is pslibrary's, regenerated with an added f projector that was set by agreement with VASP."], "values": {"mean_charges_e": {"Pr": 1.77, "Cd": 0.61, "P": -1.2}, "charges_of_unlike_sites_e": {"P1": -0.91, "P2": -1.35}, "mean_basin_volumes_Å3": {"Pr": 20.5, "Cd": 21.6, "P": 28.0}}, "structure": {"cell": {"a": 4.294, "c": 21.169}, "sites": [["Pr", "2a", 0, 0, 0], ["Cd", "2c", "1/3", "2/3", 0.25], ["Cd", "4f", "1/3", "2/3", 0.6274], ["P", "2d", "1/3", "2/3", 0.75], ["P", "4f", "1/3", "2/3", 0.0792]], "relaxed_in": "r²SCAN", "starting_structure": "a measured one from the Crystallography Open Database"}, "ground_state": {"method": "r²SCAN", "program": "our DFT code", "energy_above_hull_meV_per_atom": 0, "magnetic_order_without_4f_moments": "none"}, "notes_on_the_results": {"notes": ["The remaining notes are on the crystal's structure and ground state.", "At its size, the gap in r²SCAN is typically 20 to 40% too narrow, by our tests, and can be under half the real one."]}, "run_times": {"this_property": ["Our DFT code, r²SCAN single point with Bader charges (14 atoms, 162 k-points): 28 s on 4 vCPUs (AMD EPYC)."]}}